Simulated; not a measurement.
{"formula": "NiCu3", "space_group": "P-6m2", "property": "plasma frequency and Fermi velocity", "method": {"name": "r²SCAN", "program": "The DFT code and BoltzTraP2 26.3.1", "known_error": "In our tests on 28 metals, its plasma frequencies missed the measured ones by 13% in the median and were mostly too high, most of all in the magnets Fe and FeSn, at 1.7 and 2.6 times the measured."}, "notes": ["BoltzTraP2 interpolated the bands from 532 irreducible k-points. The sums over the Fermi surface are at 300 K, without spin–orbit coupling. The plasma frequency is Drude's, unscreened. All electrons are taken to have one mean free path λ, which isn't calculated. Correlations that make electrons heavier are left out.", "These are the figures of the magnetic order that is given, and can change much with that order."], "caution": "The crystal's structure or ground state is in some doubt; see the notes after the results.", "values": {"plasma_frequency_eV": 6.8, "rms_fermi_velocity_1e5_m_per_s": 6.61, "resistivity_times_mean_free_path_1e-16_ohm_m2": 7.34, "lowest_plasma_frequency_eV": 6.25, "highest_plasma_frequency_eV": 7.06, "resistivity_times_mean_free_path_along_best_axis_1e-16_ohm_m2": 6.52, "resistivity_times_mean_free_path_along_worst_axis_1e-16_ohm_m2": 9.8}, "structure": {"cell": {"a": 2.497, "c": 8.264}, "sites": [["Ni", "1a", 0, 0, 0], ["Cu", "1b", 0, 0, 0.5], ["Cu", "2h", "1/3", "2/3", 0.247]], "relaxed_in": "r²SCAN", "starting_structure": "a calculated one from the Alexandria database"}, "ground_state": {"method": "r²SCAN", "program": "dft", "energy_above_hull_meV_per_atom": 29, "magnetic_order": "antiferromagnetic", "kind_of_order_is_decided_in_this_method": false}, "notes_on_the_results": {"notes": ["The plasma frequency is 7.06 eV in the ab plane and 6.25 along c, with a root mean square of 6.80. On their own k-mesh, these sums have 0.45 states per eV and atom at the Fermi level.", "The resistivity times λ is 6.52 × 10⁻¹⁶ Ω m² in the ab plane and 9.80 along c, with a harmonic mean of 7.34.", "The remaining notes are on the crystal's structure and ground state.", "The magnetic order is undecided, since the lowest states are too close to rank with confidence. DFT often gives a metal weak moments that the real one lacks, so this one's may not be real."]}, "run_times": {"this_property": ["r²SCAN single point with band energies, 6 runs (8 atoms, 2,704 k-points, spin-polarised): from 28 s (bands at 80 k-points) to 54 s (bands at 320 k-points) on 16 vCPUs, summing to 4.3 min.", "BoltzTraP2, band interpolation and Boltzmann transport, 3 runs (8 atoms, 20 bands): from 29 s (210 irreducible k-points) to 40 s (80 irreducible k-points) on 4 vCPUs (Intel Xeon), summing to 1.8 min.", "Together these used 75 vCPU-minutes."]}}